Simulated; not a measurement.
{"formula": "RbBr", "space_group": "Fm-3m", "property": "relaxed structure and ground state", "method": {"name": "PBE", "program": "dft", "in_general": "The crystal is relaxed with density functional theory in a plane-wave PAW code, using PBE, a GGA functional, with spin. DFT starts from a learned potential's guess (PET-MAD or PET-OMat) where that lies near the starting structure, and from the starting structure too where the guess goes far. A few collinear magnetic orders are tried wherever a moment survives, and the relaxation keeps the starting symmetry unless such an order lowers it. All this is at 0 K, for perfectly ordered crystals, without zero-point energy, spin–orbit coupling, a Hubbard U or long-range dispersion forces."}, "values": {"volume_Å3_per_atom": 43.2, "density_g_per_cm3": 3.18, "formation_energy_eV_per_atom": -1.77, "band_gap_eV": 4.19, "least_direct_gap_eV": 4.19, "magnetic_order": "none"}, "structure": {"cell": {"a": 7.018}, "sites": [["Rb", "4a", 0, 0, 0], ["Br", "4b", 0.5, 0.5, 0.5]], "relaxed_in": "PBE", "starting_structure": "a measured one from the Crystallography Open Database", "before_relaxation": {"space_group": "Fm-3m", "cell": {"a": 6.877}, "sites": [["Rb", "4a", 0, 0, 0], ["Br", "4b", 0.5, 0.5, 0.5]]}}, "measured": ["Measured at an unlisted temperature: a = 6.877 Å (source paper unknown; COD 9009737). That cell is probably in the old kX units, and so may be 0.2% too short. The relaxed volume is 6.3% larger.", "That cell is probably in kX units, and so 0.2% too short, which makes its volume 0.6% too small."], "notes_on_the_results": {"notes": ["Relaxed RbBr: space group Fm-3m, 2 atoms in the primitive cell, 43.20 Å³ per atom, 3.18 g/cm³", "Neighbours: Rb has 6 Br at 3.51 Å [RbBr₆ octahedron]. Br has 6 Rb at 3.51 Å.", "Formation energy: −1.770 eV per atom, from bcc Rb (space group Im-3m) and solid Br₂ (space group Cmce).", "Magnetism: no moments survive from a start with parallel spins.", "Band gap (PBE): 4.19 eV, direct, at Γ."]}, "run_times": {"this_calculation": ["PBE single point (2 atoms, 5×5×5 k-mesh, spin-polarised): 1 s on 4 vCPUs (Intel Xeon).", "PBE relaxation, 2 runs (2 atoms): 2 s (432 k-points, 2 steps) and 4 s (5×5×5 k-mesh, 5 steps) on 4 vCPUs (Intel Xeon).", "PBE single point with band energies, 2 runs (2 atoms, 5×5×5 k-mesh): 1 s (bands at 2 k-points) and 2 s (bands at 47 k-points) on 4 vCPUs (Intel Xeon).", "Together these used 40 vCPU-seconds."]}}